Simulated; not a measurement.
{"formula": "Ca3BiSb", "space_group": "Pmmn", "property": "band gap under pressure", "method": {"name": "r²SCAN+rVV10, from cells of slightly less and more volume with the shape and atoms relaxed, at 0 K", "program": "dft", "known_error": "In our tests of r²SCAN on nine mostly stiff crystals without moments, the gap's dE/d ln V was on average 1.0 eV from the measured one and its dE/dP 7 meV per GPa, though a soft crystal's error per GPa can be many times that."}, "notes": ["The slopes leave out spin–orbit coupling, which can change them.", "The remaining notes are on the crystal's structure and ground state.", "Without spin–orbit coupling, the gap in r²SCAN+rVV10 of a compound of Pb, Bi or Po can be far wider than the real one, as it is in PbTe and Bi₂Te₃.", "With spin–orbit coupling a gap in r²SCAN+rVV10 is usually too narrow, so it needn't be nearer the real one than the gap without."], "caution": "Some of these results are doubtful; see the notes after them.", "values": {"gap_slope_with_pressure_meV_per_GPa": -54.3, "gap_slope_with_log_volume_eV": 1.9, "least_direct_gap_slope_with_log_volume_eV": 1.99, "hydrostatic_bulk_modulus_GPa": 34.9}, "structure": {"origin_choice": 2, "cell": {"a": 4.706, "b": 7.545, "c": 9.397}, "sites": [["Ca", "2a", 0.25, 0.25, 0.0648], ["Ca", "4e", 0.25, 0.0154, 0.6735], ["Bi", "2b", 0.25, 0.75, 0.1477], ["Sb", "2a", 0.25, 0.25, 0.3949]], "relaxed_in": "r²SCAN+rVV10", "starting_structure": "a calculated one from the Alexandria database"}, "ground_state": {"method": "r²SCAN+rVV10", "program": "dft", "energy_above_hull_meV_per_atom": 23, "band_gap_eV": 0.84, "band_gap_with_spin_orbit_eV": 0.66, "magnetic_order": "none"}, "notes_on_the_results": {"notes": ["With 2% less and more volume (steps of 0.02 in ln V), and the shape and atoms relaxed, the pressure changes by +0.72 and −0.67 GPa, which is a bulk modulus of 34.9 GPa. Each 1% of volume changes a by 0.17%, b by 0.45% and c by 0.38%.", "The r²SCAN+rVV10 gap changes by −39 meV when squeezed and by +37 meV when stretched, so dE/d ln V is 1.90 eV and dE/dP is −54.3 meV per GPa.", "The least direct gap changes by −41 meV when squeezed and by +39 meV when stretched, so its dE/d ln V is 1.99 eV and its dE/dP is −57.1 meV per GPa.", "Its elastic constants didn't settle whether the structure is mechanically stable, and these results are for it with its symmetry kept."]}, "run_times": {"this_property": ["r²SCAN+rVV10 relaxation in a fixed cell, 6 runs (10 atoms, 108 k-points): from 8 s (1 step) to 31 s (4 steps) on 16 vCPUs (AMD EPYC), summing to 98 s.", "r²SCAN+rVV10 single point with band energies, 2 runs (10 atoms, bands at 41 k-points): 10 s (90 k-points) and 11 s (72 k-points) on 16 vCPUs (AMD EPYC).", "r²SCAN+rVV10 single point with band energies (10 atoms, 72 k-points, bands at 29 k-points): 25 s on 4 vCPUs (AMD EPYC).", "Together these used 33 vCPU-minutes."]}}